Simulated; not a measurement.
{"formula": "AgNiSnS4", "space_group": "Imma", "property": "magnetocrystalline anisotropy and orbital moments", "method": {"name": "r²SCAN with spin–orbit coupling, in the projected form, by second variation, summed by tetrahedra, without the spins' canting", "program": "dft", "known_error": "On 20 ferromagnetic metals in our tests, given their measured structures and orders, it had the measured easy direction for 16 and the anisotropy constant within a factor of two for 10, but another order can reverse its sign. r²SCAN has no unique form for spins that can tilt. On 60 random magnets with small cells, in the DFT code but with smearing, older PAW data and coarser k-meshes, the spin–orbit part in its multicollinear form, which we trust less, differed from the projected form's by a median of 21%, and had the other sign for 6."}, "notes": ["The anisotropy is for 0 K, and includes the dipolar energy. We haven't tested the orbital moments against measurements.", "An element's sites are numbered as they come in the structure.", "The remaining notes are on the crystal's structure and ground state.", "Without a U, r²SCAN can turn an insulating sulfide or selenide with moments into a metal, as r²SCAN did GaV₄S₈ in our tests, though most such metals had no gap in HSE06 either.", "r²SCAN can give a metal moments that are too large, or that the real one lacks, and can choose the wrong order."], "values": {"anisotropy_constant_MJ_per_m3": 0.043, "anisotropy_energy_meV_per_magnetic_atom": 0.037, "easy_axis": "c", "hard_axis": "a", "direction_is_clear_of_the_k_point_error": true, "spin_magnetisation_T": 0.08, "orbital_moments_μB": {"spins along c": {"Ag": 0.007, "Ni": 0.058}, "spins along b": {"Ag": 0.006, "Ni": 0.048}}}, "structure": {"cell": {"a": 7.213, "b": 7.527, "c": 10.208}, "sites": [["Ag", "4e", 0, 0.25, 0.6467], ["Ni", "4c", 0.25, 0.25, 0.25], ["Sn", "4a", 0, 0, 0], ["S", "8h", 0, 0.04, 0.246], ["S", "8i", 0.2435, 0.25, 0.0207]], "relaxed_in": "r²SCAN", "starting_structure": "a calculated one from the Alexandria database"}, "ground_state": {"method": "r²SCAN", "program": "dft", "energy_above_hull_meV_per_atom": 47, "magnetic_order": "ferromagnetic"}, "notes_on_the_results": {"notes": ["Spin–orbit coupling is added to the collinear state by second variation. In r²SCAN the spin moments within atomic spheres are Ni 0.96, S1 0.03 μB.", "The easiest direction is c. Spins along b cost 0.0368 meV per magnetic atom more, and along a, the hardest, 0.0454. The barrier between the first two is K = 0.043 MJ/m³, to within about 0.003 from the k-points and how they are summed.", "In meV per magnetic atom, the energy along b less that along c is made of +0.040 from spin–orbit coupling in second variation with smearing, −0.003 from removing the smearing and −0.001 from the dipolar fields between the atoms (without a sample's shape). Half the change in each element's spin–orbit energy is Ag +0.002, Ni +0.056, Sn +0.000, S −0.018. That splits what two elements cause together equally between them, and would add up to the first part if second order were exact.", "Orbital moments are means over a site's atoms, projected on orthogonalised (Löwdin) atomic orbitals, in second variation, and positive where parallel to the atom's spin.", "The anisotropy field 2|K|/M would be 1.27 T and the hardness 2.75, but no field, magnetic hardness or energy product is given as a value where μ₀M is under 0.2 T.", "The dipolar part is summed over the spin density of the run without spin–orbit coupling. It leaves out each atom's field on itself, taking an atom to be all the points that lie nearest to it.", "In its projected form, r²SCAN sees the spin density only along the direction that is being tested, so a tilt of the spins away from that direction has no exchange field. Symmetry lets the spins cant when they lie along some of these directions. The projected form leaves out the energy of that canting, which can exceed the whole anisotropy, and reverse its sign.", "The finest k-mesh has 1,000 points. The directions' energies are summed on it by tetrahedra, which have no smearing but converge more slowly with the k-mesh. The density, the spin and orbital moments and the elements' shares have a Gaussian smearing of 0.1 eV. The PAW data and the cutoff, of 528 eV, are the defaults of the DFT code."]}, "run_times": {"this_property": ["r²SCAN single point (14 atoms, 5×5×5 k-mesh, spin-polarised): 31 s on 4 vCPUs (Intel Xeon).", "NumPy and SciPy, dipolar sum over the spin density: 12 s on 4 vCPUs (Intel Xeon).", "r²SCAN single point with force-theorem magnetic anisotropy, continued from the converged state (14 atoms, 5×5×5 k-mesh, 10×10×10 k-mesh for the non-self-consistent bands, spin-polarised): 3.8 min on 4 vCPUs (Intel Xeon).", "Together these used 18 vCPU-minutes."]}}